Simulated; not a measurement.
{"formula": "Pd2Te3", "space_group": "Pmmn", "property": "band gap", "method": {"name": "HSE06, without phonons or spin–orbit coupling, but for the values that name the coupling", "program": "dft", "known_error": "In our tests on nine compounds of Pd, Pt or Ir without moments, none an oxide, fluoride or chloride, HSE06 missed the measured gap by 0.3 eV on average, either way."}, "notes": ["HSE06's band edges were sought on its k-mesh, at points where the ground state's bands lie at or near their edges, and where its own levels pointed to a narrower gap. So a place that symmetry doesn't fix is usually taken from those bands, and is only rough.", "The change that spin–orbit coupling makes to the gap is from HSE06 made self-consistent with it.", "Coordinates of k are in the reciprocal axes of the conventional cell."], "caution": "The crystal's structure or ground state is in some doubt; see the notes after the results.", "structure": {"origin_choice": 2, "cell": {"a": 6.021, "b": 6.532, "c": 7.267}, "sites": [["Pd", "4c", 0, 0, 0], ["Te", "2a", 0.25, 0.25, 0.2021], ["Te", "4e", 0.25, 0.0386, 0.708]], "relaxed_in": "r²SCAN+rVV10", "starting_structure": "a calculated one from the Open Quantum Materials Database"}, "values": {"band_gap_eV": 0.55, "gap_type": "indirect", "valence_top_at": "near k = (0.33, 0.33, 0)", "conduction_bottom_at": "Γ", "least_direct_gap_eV": 1.08, "least_direct_gap_at": "zone-boundary point k = (0.5, 0.5, 0.5)", "band_gap_with_spin_orbit_eV": 0.54, "least_direct_gap_with_spin_orbit_eV": 1.1}, "ground_state": {"method": "r²SCAN+rVV10", "program": "dft", "energy_above_hull_meV_per_atom": 93, "band_gap_eV": 0.31, "band_gap_with_spin_orbit_eV": 0.31, "magnetic_order": "none"}, "notes_on_the_results": {"notes": ["The remaining notes are on the crystal's structure and ground state.", "Another structure of this formula, one from OQMD in space group P-3m1, lies 81 meV per atom below the crystal."]}, "run_times": {"this_property": ["HSE06 single point with band energies, 2 runs (10 atoms): 17 s (3×3×3 k-mesh, bands at 1 k-point) and 27 s (54 k-points, bands at 9 k-points) on 16 vCPUs.", "HSE06 single point (10 atoms, 54 k-points): 20 s on 16 vCPUs (Intel Xeon).", "HSE06+SOC single point with band energies (10 atoms, 3×3×3 k-mesh, bands at 1 k-point): 87 s on 32 vCPUs (Intel Xeon).", "Together these used 63 vCPU-minutes."]}}